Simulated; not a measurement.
{"material": "amorphous SiO₂/largely crystalline HfO₂ with an oxide layer of 50% Al and 50% Ge", "family": "dipole layers between amorphous silica and largely crystalline hafnia", "design": {"dopant": "Ge", "codopant": "Al", "share": 50}, "added_cations_1e14_per_cm2": {"Al": 3.63, "Ge": 3.63}, "method": "Learned potentials made this structure. NEP89 quenched the two films, and PET-MAD relaxed them, and then, with every mass set to 25 u, melted the middle of the stack at 5000 K, held it at 3200 K for 4.5 ps, cooled it to 1400 K in 9 ps and then to 100 K, and relaxed it. r²SCAN at 500 eV (PAW, Γ point, dipole correction) then relaxed it for up to 12 steps, towards 0.12 eV/Å. Atoms tagged 0 stayed where the potentials put them, and those tagged 2 moved as one body. The undoped stacks' and crystalline oxides' values were calculated beforehand in the DFT code, with the same PAW files. A threshold shift is the vacuum step of a blank, which is the same stack with a layer of HfO₂, less this stack's.", "check_against_measurements": "This method missed its check: for six elements, differences between mean shifts were 0.32 V off, where 0.25 was allowed and predicting no change gives 0.44. That supports a large change's direction, and not its size. The other quantities are unchecked. Measured with Al alone, in other stacks: +40 mV for each 10¹⁴/cm² (Suarez-Segovia et al., IEEE Electron Device Letters), and +0.12 V for 0.56 nm of its oxide (Zheng et al., IEEE Transactions on Electron Devices, 2022). No measured shift was compared for Ge.", "limits": "There is no silicon channel, gate metal or fixed charge, and the layer was put at the interface by hand. The potentials have no explicit long-range electrostatics. PET-MAD's energies favour large dipoles more than r²SCAN's do, so it probably exaggerates differences between layers. The slab's free faces can set its gap. The melt's height is fixed by an assumed volume for each oxide, which the added thickness mostly repeats.", "note": "This is one small glass. Its step scatters from glass to glass by 0.6 to 1.2 V, depending on the layer, so only the mean of many is a prediction. A state's shares are as the DFT code divides it among the atoms, and another division would give other shares.", "zero_of_the_shifts": "The blank only adds HfO₂ to HfO₂, which should shift nothing, yet its vacuum step lies 0.26 ± 0.05 V from that of the stack with no layer, for an unknown cause. So the zero of these shifts is unsure by about that much, and those from the blank were mostly more negative than the measured ones.", "threshold_shift_of_all_cells_V": {"mean": 0.237, "standard_error": 0.084, "cells": 124, "mean_from_the_stack_with_no_layer": 0.502}, "r2SCAN": {"vacuum_step_hafnia_less_silica_eV": -2.601, "slab_gap_eV": 3.707, "highest_filled_state_shares": {"O": 0.95, "Si": 0.02, "Hf": 0.0, "Al": 0.02, "Ge": 0.0}, "lowest_empty_state_shares": {"O": 0.48, "Si": 0.01, "Hf": 0.41, "Al": 0.03, "Ge": 0.08}, "threshold_shift_V": 1.178, "largest_force_left_eV_per_angstrom": 0.114, "dopants": {"Al": {"effective_coordination_number": 4.07, "oxygen_bond_angstrom": 1.796, "share_of_its_oxygens_on_Si": 0.47, "share_of_its_oxygens_on_Hf": 0.59}, "Ge": {"effective_coordination_number": 4.77, "oxygen_bond_angstrom": 1.827, "share_of_its_oxygens_on_Si": 0.21, "share_of_its_oxygens_on_Hf": 0.84}}, "Si_O_Si_bridges": 41, "oxygens_on_one_Si": 14, "O_O_bonds": 0}, "structure_from_the_learned_potentials": {"cell_angstrom": [10.5, 10.5, 29.0], "elements": "O O Si O O O O O O Si Si O Si Si Si O O O Si O O O Si O O O Si Si O O Si O O O Si O Si O O Si O O O O O Si O Si O Si Si O O Si Si Si O O O O O Si O O O O Si Si O O O O Hf Hf O Hf O O Hf O Hf O O Hf Hf O Hf O Hf O O O O O O Hf O O O O O Hf O Hf O O Hf Hf O O Hf O O O O O O O O O Hf O O O O Hf O O Hf Hf Hf O O Hf O Hf Hf O O O O O Hf O O O O O Al O O Al O O O Al Ge O Ge Al O O Ge O Ge O", "tags": "1000010001111101010001000001111010010001110111011001110010010001001010101112121211112221212222111111221111212121222121221211221211112222222211221111111111111111111111", "positions_angstrom": [[5.071, 4.182, 10.22], [2.27, 1.735, 8.479], [4.449, 5.534, 6.282], [8.019, 7.15, 5.289], [8.524, 3.012, 6.514], [10.073, 5.093, 10.537], [5.318, 6.712, 5.541], [0.569, 9.319, 8.729], [6.514, 10.289, 7.779], [2.873, 0.795, 9.667], [1.772, 7.494, 12.372], [6.011, 8.859, 9.989], [0.61, 1.037, 11.758], [0.996, 1.52, 14.802], [6.81, 8.898, 8.597], [8.084, 1.862, 13.132], [5.598, 1.404, 5.916], [8.357, 8.996, 9.183], [6.651, 0.181, 6.181], [6.735, 7.722, 7.487], [9.37, 0.597, 7.933], [7.822, 8.699, 12.0], [8.494, 4.187, 7.626], [1.124, 5.967, 8.405], [9.398, 8.479, 6.98], [2.342, 7.92, 7.258], [1.857, 1.486, 6.892], [9.604, 3.518, 10.292], [4.061, 1.649, 10.378], [5.105, 5.317, 15.305], [7.341, 2.005, 11.715], [7.057, 4.287, 8.327], [1.818, 0.494, 10.842], [2.818, 5.676, 6.188], [5.484, 4.293, 8.671], [3.486, 3.539, 12.281], [4.62, 2.615, 6.414], [8.17, 0.663, 5.745], [8.886, 5.684, 7.21], [6.634, 9.578, 11.36], [0.271, 7.786, 13.118], [2.52, 6.099, 12.813], [1.88, 10.378, 6.66], [0.914, 4.155, 12.973], [0.049, 2.366, 10.96], [0.965, 5.81, 10.02], [4.791, 5.529, 7.877], [2.277, 4.61, 12.194], [7.205, 0.583, 10.961], [1.972, 9.331, 7.893], [1.638, 6.504, 6.938], [8.114, 3.149, 10.832], [1.255, 1.418, 13.228], [5.063, 6.868, 15.686], [9.27, 1.555, 6.61], [6.573, 7.714, 5.867], [1.256, 7.224, 10.816], [0.367, 1.914, 6.333], [4.869, 4.063, 5.682], [1.379, 3.07, 15.364], [4.868, 2.918, 8.016], [9.285, 6.987, 6.328], [3.149, 9.836, 8.885], [5.857, 2.556, 12.075], [9.59, 3.572, 8.654], [6.321, 9.27, 5.395], [4.574, 2.962, 11.2], [9.541, 9.507, 8.236], [10.06, 10.376, 12.041], [3.066, 2.214, 6.094], [2.075, 4.762, 10.585], [0.346, 6.641, 5.936], [4.903, 4.19, 19.671], [8.389, 9.758, 19.497], [6.514, 3.109, 19.764], [3.109, 0.716, 22.174], [8.186, 5.547, 18.207], [8.359, 9.808, 21.695], [4.858, 9.817, 19.237], [6.608, 7.403, 23.708], [9.856, 6.897, 18.429], [6.592, 2.691, 16.009], [0.529, 5.994, 15.203], [8.296, 2.072, 15.017], [10.108, 5.964, 22.185], [3.105, 4.589, 23.658], [8.362, 3.299, 23.281], [3.21, 5.791, 19.897], [4.86, 8.55, 23.279], [4.926, 7.76, 18.956], [1.36, 7.08, 21.892], [4.857, 1.834, 21.888], [4.859, 7.082, 21.89], [3.107, 9.84, 23.642], [9.424, 7.612, 16.603], [7.792, 9.067, 16.369], [1.369, 6.262, 18.244], [5.42, 5.023, 17.878], [6.022, 9.906, 17.439], [10.099, 5.678, 20.057], [10.107, 7.402, 23.708], [3.109, 5.963, 22.185], [3.157, 0.209, 20.102], [1.332, 9.913, 19.606], [8.708, 2.524, 18.192], [10.267, 8.551, 19.481], [6.608, 5.966, 22.182], [5.409, 0.848, 16.159], [10.113, 2.149, 23.701], [6.58, 0.094, 19.971], [8.359, 8.553, 23.28], [7.17, 0.216, 15.317], [8.364, 4.558, 21.702], [1.363, 1.833, 21.883], [1.354, 9.805, 21.694], [6.472, 5.749, 20.054], [6.611, 9.845, 23.651], [7.774, 7.958, 18.781], [4.864, 9.806, 21.696], [10.114, 4.592, 23.659], [2.835, 9.39, 16.356], [3.109, 2.146, 23.708], [8.752, 10.199, 17.628], [4.2, 2.732, 16.405], [4.854, 4.556, 21.702], [4.858, 3.299, 23.283], [4.24, 10.097, 15.013], [6.609, 4.592, 23.653], [2.497, 2.258, 17.305], [8.272, 4.04, 19.592], [1.389, 4.605, 19.525], [9.998, 0.563, 20.028], [8.357, 7.082, 21.891], [10.111, 0.714, 22.175], [6.609, 2.152, 23.704], [1.359, 8.549, 23.279], [6.609, 0.717, 22.176], [3.111, 7.4, 23.711], [10.108, 9.843, 23.65], [8.36, 1.833, 21.888], [2.506, 8.742, 18.406], [0.887, 3.403, 17.934], [1.362, 3.298, 23.281], [1.359, 4.554, 21.7], [2.047, 0.774, 15.793], [3.735, 7.346, 16.628], [3.17, 3.263, 19.064], [1.256, 8.649, 15.591], [3.169, 7.03, 18.435], [6.425, 7.26, 16.651], [3.819, 0.449, 17.602], [4.374, 9.029, 13.476], [2.789, 8.648, 12.801], [10.019, 1.126, 15.264], [9.219, 3.846, 14.879], [5.433, 4.005, 16.34], [10.269, 2.063, 18.779], [5.136, 7.752, 14.381], [6.539, 6.619, 18.434], [9.324, 8.996, 12.761], [1.107, 0.937, 18.267], [10.242, 3.22, 20.126], [0.329, 4.379, 14.609], [9.0, 8.732, 14.534], [10.412, 7.672, 15.043], [5.406, 9.775, 12.361]]}, "structure_after_r2SCAN": {"cell_angstrom": [10.5, 10.5, 29.0], "elements": "O O Si O O O O O O Si Si O Si Si Si O O O Si O O O Si O O O Si Si O O Si O O O Si O Si O O Si O O O O O Si O Si O Si Si O O Si Si Si O O O O O Si O O O O Si Si O O O O Hf Hf O Hf O O Hf O Hf O O Hf Hf O Hf O Hf O O O O O O Hf O O O O O Hf O Hf O O Hf Hf O O Hf O O O O O O O O O Hf O O O O Hf O O Hf Hf Hf O O Hf O Hf Hf O O O O O Hf O O O O O Al O O Al O O O Al Ge O Ge Al O O Ge O Ge O", "tags": "1000010001111101010001000001111010010001110111011001110010010001001010101112121211112221212222111111221111212121222121221211221211112222222211221111111111111111111111", "positions_angstrom": [[5.088, 4.176, 10.225], [2.27, 1.735, 8.479], [4.449, 5.534, 6.282], [8.019, 7.15, 5.289], [8.524, 3.012, 6.514], [10.105, 5.072, 10.546], [5.318, 6.712, 5.541], [0.569, 9.319, 8.729], [6.514, 10.289, 7.779], [2.895, 0.794, 9.647], [1.79, 7.458, 12.314], [5.99, 8.856, 9.972], [0.596, 0.994, 11.663], [1.011, 1.432, 14.693], [6.81, 8.898, 8.597], [8.129, 1.799, 13.099], [5.598, 1.404, 5.916], [8.355, 8.998, 9.185], [6.651, 0.181, 6.181], [6.735, 7.722, 7.487], [9.37, 0.597, 7.933], [7.798, 8.678, 11.948], [8.494, 4.187, 7.626], [1.124, 5.967, 8.405], [9.398, 8.479, 6.98], [2.342, 7.92, 7.258], [1.857, 1.486, 6.892], [9.609, 3.513, 10.281], [4.08, 1.64, 10.371], [5.059, 5.181, 15.083], [7.365, 1.99, 11.694], [7.057, 4.287, 8.327], [1.835, 0.465, 10.803], [2.818, 5.676, 6.188], [5.484, 4.293, 8.671], [3.52, 3.522, 12.274], [4.62, 2.615, 6.414], [8.17, 0.663, 5.745], [8.886, 5.684, 7.21], [6.642, 9.594, 11.31], [0.278, 7.727, 13.041], [2.546, 6.077, 12.775], [1.88, 10.378, 6.66], [0.941, 4.119, 12.9], [0.048, 2.333, 10.894], [0.99, 5.778, 10.001], [4.791, 5.529, 7.877], [2.314, 4.585, 12.154], [7.235, 0.586, 10.905], [1.972, 9.331, 7.893], [1.638, 6.504, 6.938], [8.128, 3.161, 10.847], [1.23, 1.381, 13.126], [5.048, 6.73, 15.473], [9.27, 1.555, 6.61], [6.573, 7.714, 5.867], [1.291, 7.199, 10.771], [0.367, 1.914, 6.333], [4.869, 4.063, 5.682], [1.43, 2.969, 15.256], [4.868, 2.918, 8.016], [9.285, 6.987, 6.328], [3.149, 9.836, 8.885], [5.882, 2.526, 12.071], [9.59, 3.572, 8.654], [6.321, 9.27, 5.395], [4.604, 2.945, 11.191], [9.541, 9.507, 8.236], [10.06, 10.317, 11.934], [3.066, 2.214, 6.094], [2.112, 4.733, 10.546], [0.346, 6.641, 5.936], [4.879, 3.979, 19.453], [8.355, 9.517, 19.3], [6.483, 2.888, 19.496], [3.069, 0.448, 21.959], [8.141, 5.326, 17.979], [8.318, 9.539, 21.48], [4.818, 9.59, 19.04], [6.567, 7.134, 23.494], [9.816, 6.673, 18.215], [6.581, 2.595, 15.865], [0.555, 5.91, 15.118], [8.336, 1.985, 14.987], [10.068, 5.695, 21.97], [3.064, 4.321, 23.444], [8.322, 3.031, 23.067], [3.183, 5.584, 19.697], [4.82, 8.282, 23.064], [4.913, 7.529, 18.754], [1.32, 6.811, 21.678], [4.817, 1.566, 21.674], [4.819, 6.814, 21.676], [3.066, 9.572, 23.427], [9.35, 7.428, 16.426], [7.74, 8.903, 16.173], [1.348, 6.063, 18.063], [5.349, 4.878, 17.674], [5.984, 9.701, 17.271], [10.035, 5.43, 19.836], [10.067, 7.134, 23.493], [3.069, 5.694, 21.97], [3.113, -0.014, 19.908], [1.3, 9.687, 19.394], [8.706, 2.332, 17.913], [10.24, 8.325, 19.26], [6.568, 5.698, 21.968], [5.42, 0.728, 16.029], [10.072, 1.881, 23.487], [6.542, -0.139, 19.785], [8.319, 8.285, 23.065], [7.174, 0.125, 15.214], [8.324, 4.29, 21.488], [1.323, 1.565, 21.668], [1.314, 9.537, 21.48], [6.449, 5.512, 19.85], [6.571, 9.577, 23.436], [7.742, 7.72, 18.63], [4.824, 9.538, 21.481], [10.073, 4.323, 23.445], [2.842, 9.255, 16.191], [3.068, 1.878, 23.494], [8.724, 9.983, 17.45], [4.199, 2.596, 16.28], [4.814, 4.287, 21.488], [4.818, 3.03, 23.069], [4.27, 9.982, 14.89], [6.569, 4.324, 23.438], [2.494, 2.084, 17.143], [8.248, 3.821, 19.355], [1.352, 4.387, 19.323], [9.96, 0.336, 19.817], [8.317, 6.814, 21.676], [10.07, 0.446, 21.961], [6.568, 1.884, 23.49], [1.319, 8.281, 23.065], [6.568, 0.448, 21.962], [3.071, 7.131, 23.496], [10.068, 9.575, 23.436], [8.32, 1.565, 21.674], [2.534, 8.548, 18.228], [0.857, 3.201, 17.754], [1.321, 3.03, 23.066], [1.319, 4.286, 21.485], [2.093, 0.645, 15.614], [3.718, 7.185, 16.412], [3.128, 3.062, 18.919], [1.212, 8.542, 15.534], [3.151, 6.823, 18.217], [6.405, 7.078, 16.452], [3.809, 0.295, 17.452], [4.402, 8.975, 13.348], [2.791, 8.626, 12.744], [10.06, 1.036, 15.224], [9.265, 3.753, 14.826], [5.4, 3.879, 16.126], [10.239, 1.832, 18.556], [5.162, 7.657, 14.199], [6.495, 6.419, 18.227], [9.324, 8.951, 12.657], [1.095, 0.722, 18.073], [10.194, 2.974, 19.92], [0.366, 4.292, 14.535], [9.001, 8.669, 14.416], [10.396, 7.572, 14.919], [5.422, 9.832, 12.314]]}, "run_times": ["melt and quench of 2 cells with the learned potential PET-MAD, 64 runs (166 atoms): 2,075 to 5,449 s each on 4 vCPUs (AMD EPYC, Intel Xeon).", "r²SCAN relaxation, 128 runs (166 atoms): 101 to 726 s each on 16 vCPUs (AMD EPYC, Intel Xeon).", "HSE06 single point, 4 runs (166 atoms): 355 to 490 s each on 16 vCPUs (AMD EPYC)."]}